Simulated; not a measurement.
{"formula": "Fe2Si", "space_group": "P-62m", "property": "magnetic moments under pressure", "method": {"name": "r²SCAN, from cells of slightly less and more volume with the shape and atoms relaxed, at 0 K", "program": "dft", "known_error": "In our tests of r²SCAN on three strongly magnetic metals, the net moment's fall with pressure was within 12% of the measured one in two of them, but three times too small in YFe₂, and in 29 crystals whose d ln m/d ln V was 1 or more, another meta-GGA found no magnetic order in half, and typically differed by a factor of two in the rest."}, "notes": ["The remaining notes are on the crystal's structure and ground state.", "r²SCAN puts the magnetic metals Cr, Fe and Co too low in energy beside many of their compounds, so one that has been made can seem unstable, most of all where that element is among its competing phases.", "r²SCAN can give a metal moments that are too large, or that the real one lacks, and can choose the wrong order."], "caution": "Some of these results are doubtful; see the notes after them.", "values": {"log_moment_slope_with_log_volume": 0.55, "hydrostatic_bulk_modulus_GPa": 190}, "structure": {"cell": {"a": 6.334, "c": 2.987}, "sites": [["Fe", "3f", 0.3918, 0, 0], ["Fe", "3g", 0.732, 0, 0.5], ["Si", "1a", 0, 0, 0], ["Si", "2d", "1/3", "2/3", 0.5]], "relaxed_in": "r²SCAN", "starting_structure": "a calculated one from the Open Quantum Materials Database"}, "ground_state": {"method": "r²SCAN", "program": "dft", "energy_above_hull_meV_per_atom": 14, "magnetic_order": "ferromagnetic"}, "notes_on_the_results": {"notes": ["With 2% less and more volume (steps of 0.02 in ln V), and the shape and atoms relaxed, in the same magnetic order, the pressure changes by +3.98 and −3.61 GPa, which is a bulk modulus of 190 GPa. Each 1% of volume changes a by 0.19% and c by 0.62%.", "The integral of the spin density's size, which is 1.65 μB per atom, changes by −1.07% when squeezed and by +1.12% when stretched, so d ln m/d ln V is 0.55. The net moment changes by −0.026 and +0.029 μB per formula unit.", "Its elastic constants didn't settle whether the structure is mechanically stable, and these results are for it with its symmetry kept."]}, "run_times": {"this_property": ["r²SCAN relaxation in a fixed cell, 7 runs (9 atoms, 1,088 k-points, spin-polarised): from 15 s (1 step) to 26 s (3 steps) on 16 vCPUs (AMD EPYC), summing to 2.4 min."]}}